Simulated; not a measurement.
{"formula": "VMn2Rh", "space_group": "P4/mmm", "property": "plasma frequency and Fermi velocity", "method": {"name": "r²SCAN", "program": "The DFT code and BoltzTraP2 26.3.1", "known_error": "In our tests on 28 metals, its plasma frequencies missed the measured ones by 13% in the median and were mostly too high, most of all in the magnets Fe and FeSn, at 1.7 and 2.6 times the measured."}, "notes": ["BoltzTraP2 interpolated the bands from 822 irreducible k-points. The sums over the Fermi surface are at 300 K, without spin–orbit coupling. The plasma frequency is Drude's, unscreened. All electrons are taken to have one mean free path λ, which isn't calculated. Correlations that make electrons heavier are left out.", "These are the figures of the magnetic order that is given, and can change much with that order.", "The remaining notes are on the crystal's structure and ground state.", "r²SCAN can give a metal moments that are too large, or that the real one lacks, and can choose the wrong order.", "r²SCAN's large moments on Mn made several metals' volumes over 5% too large in our tests."], "structure": {"cell": {"a": 4.23, "c": 3.071}, "sites": [["V", "1a", 0, 0, 0], ["Mn", "2e", 0, 0.5, 0.5], ["Rh", "1c", 0.5, 0.5, 0]], "relaxed_in": "r²SCAN", "starting_structure": "a calculated one from the Alexandria database"}, "values": {"plasma_frequency_eV": 4.49, "rms_fermi_velocity_1e5_m_per_s": 5.28, "resistivity_times_mean_free_path_1e-16_ohm_m2": 13.8, "lowest_plasma_frequency_eV": 4.46, "highest_plasma_frequency_eV": 4.56, "resistivity_times_mean_free_path_along_best_axis_1e-16_ohm_m2": 13.1, "resistivity_times_mean_free_path_along_worst_axis_1e-16_ohm_m2": 14.2, "spin_polarisation_of_current_percent": 49}, "ground_state": {"method": "r²SCAN", "program": "dft", "energy_above_hull_meV_per_atom": 0, "magnetic_order": "ferrimagnetic"}, "notes_on_the_results": {"notes": ["The plasma frequency is 4.46 eV in the ab plane and 4.56 along c, with a root mean square of 4.49.", "The resistivity times λ is 14.2 × 10⁻¹⁶ Ω m² in the ab plane and 13.1 along c, with a harmonic mean of 13.8.", "The mean plasma frequency is 3.88 eV for the majority spin and 2.26 eV for the minority spin, which add in squares. In these sums the two spins have 0.24 and 0.15 states per eV and atom, with root-mean-square velocities of 5.80 and 4.29 × 10⁵ m/s. With one relaxation time, the current's spin polarisation is 49%, in favour of the majority spin."]}, "run_times": {"this_property": ["r²SCAN single point with band energies (4 atoms, 3,630 k-points, bands at 135 k-points, spin-polarised): 18 s on 4 vCPUs (AMD EPYC).", "r²SCAN single point with band energies, 4 runs (4 atoms, 3,630 k-points, spin-polarised): from 11 s (bands at 822 k-points) to 16 s (bands at 320 k-points) on 16 vCPUs, summing to 54 s.", "BoltzTraP2, band interpolation and Boltzmann transport, 3 runs (4 atoms, 9 bands): from 8 s (135 irreducible k-points) to 12 s (822 irreducible k-points) on 4 vCPUs (AMD EPYC), summing to 29 s.", "Together these used 18 vCPU-minutes."]}}